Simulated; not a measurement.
{"material": "RhGa on 3C-SiC(001)", "family": "contacts to silicon carbide", "design": {"semiconductor": "3C-SiC", "face": "(001)", "contact": "RhGa"}, "name": "RhGa on 3C-SiC(001)", "semiconductor": "3C-SiC", "semiconductor_face": "(001)", "contact": "RhGa", "contact_structure": "relaxed from COD 1540930", "contact_space_group": "Pm-3m", "spin": "none, so any magnetic order is left out", "terminating_element": null, "segregated_element": null, "method": "Periodic cells of alternating semiconductor and contact, each with two interfaces and its own orientation of the contact, which takes the strain. The learned potential PET-MAD chose each cell's endings and arrangement. Our DFT code then relaxed all but the semiconductor's middle in r²SCAN (PAW, 480 eV). A barrier joins r²SCAN's Fermi level to the bulk's HSE06 band edges through the electrostatic potential in that middle, with spin–orbit coupling in the valence edge. It and the interface energy are means of the cell's two interfaces. The interface energy is against the bulk semiconductor and the strained contact, whose strain energy is the learned potential's, at the chemical potentials given, which are in the middle of any range that is left free, and against the pure element for any added atoms. That with no reservoir has each cell at the potentials that favour it least, of those that the two crystals allow. A relaxation has settled once its forces are under 0.12 eV/Å and the next step promises under 0.03 eV, or once they are under 0.35 eV/Å and two steps have gained under 0.03 eV.", "check_against_measurements": {"summary": "This method failed its comparison with measurements on such contacts. Against 8 published barriers of cleanly laid or reacted contacts on bare 6H-SiC, it was 0.39 eV off (root mean square), and 0.18 eV too high on average. Seven more, on oxygen-covered 3C-SiC, were 0.71 eV too low. Over all 15, the difference between two contacts was 0.51 eV off, which is worse than the 0.41 eV of predicting none, and had the right sign in only 12 of 23 pairs that differ by 0.2 eV or more. Most compounds, and interface energies, are unchecked. The calculated gaps are 0.11 to 0.14 eV under the measured ones in Hara's thesis (Kyoto University). So these values are this method's, and aren't known to be a real contact's.", "properties": {}}, "notes": ["with one cell, the barrier is that of the arrangement found, and another search could give a different one", "every interface is clean and at 0 K; the search lets the outer 3 to 4 Å of each crystal mix, which for a reactive metal can take up most or all of the contact, as that may be only 11 Å thick", "the search is short and can miss the lowest arrangement, and the barriers have no image lowering or band bending", "the k-mesh is shifted to leave out the zone's centre, so states at a band's very edge aren't sampled; a negative barrier means that the Fermi level lies in the band, and its size is rough", "VASP supplied the band edges' small steps from the k-mesh to the true extrema, and the spin–orbit shift"], "electron_barrier_eV": 0.9, "hole_barrier_eV": 1.32, "hse06_band_gap_eV": 2.22, "interface_energy_J_per_m2": 0.41, "interface_energy_with_no_reservoir_J_per_m2": 1.32, "values_are": "means over the cells", "cells_without_a_result": 0, "barrier_standard_error_eV": 0.27, "barrier_standard_error_is": "from the 0.27 eV by which such a contact's cells usually scatter", "chemical_potentials_against_the_elements_eV": {"Si": -0.36, "C": -0.36, "Rh": -0.73, "Ga": -0.73}, "cells": [{"contact_face": "(100)", "contact_strains_percent": [2.5, 2.5], "area_angstrom2": 37.9, "formula": "C36Ga16Rh20Si40", "electron_barrier_eV": 0.9, "hole_barrier_eV": 1.32, "interface_energy_J_per_m2": 0.41, "k_mesh": [4, 4, 1], "largest_force_eV_per_angstrom": 0.089, "relaxation_settled": true, "thickest_mixed_layer_angstrom": 0.0, "contact_atoms": 36, "contact_atoms_over_3.6_angstrom_from_the_semiconductors": 20, "structure_from_the_learned_potential": {"lattice_angstrom": [[6.157, 0.0, 0.0], [0.0, 6.157, 0.0], [-0.003, 3.065, 34.966]], "species": ["Rh", "Rh", "Rh", "Rh", "Ga", "Ga", "Ga", "Ga", "Rh", "Rh", "Rh", "Rh", "Si", "Si", "Si", "Si", "C", "C", "C", "C", "Si", "Si", "Si", "Si", "C", "C", "C", "C", "Si", "Si", "Si", "Si", "C", "C", "C", "C", "Si", "Si", "Si", "Si", "C", "C", "C", "C", "Si", "Si", "Si", "Si", "C", "C", "C", "C", "Si", "Si", "Si", "Si", "C", "C", "C", "C", "Si", "Si", "Si", "Si", "C", "C", "C", "C", "Si", "Si", "Si", "Si", "C", "C", "C", "C", "Si", "Si", "Si", "Si", "C", "C", "C", "C", "Si", "Si", "Si", "Si", "Rh", "Rh", "Rh", "Rh", "Ga", "Ga", "Ga", "Ga", "Rh", "Rh", "Rh", "Rh", "Ga", "Ga", "Ga", "Ga", "Rh", "Rh", "Rh", "Rh", "Ga", "Ga", "Ga", "Ga"], "cartesian_positions_angstrom": [[-0.001, 1.549, -15.116], [3.077, 1.549, -15.116], [-0.001, 4.627, -15.116], [3.077, 4.627, -15.116], [4.618, 3.086, -13.58], [1.54, 6.165, -13.58], [4.618, 6.165, -13.58], [1.54, 3.086, -13.58], [0.0, 1.545, -12.196], [3.079, 1.545, -12.196], [0.0, 4.624, -12.196], [3.079, 4.624, -12.196], [4.618, 1.545, -10.372], [1.54, 1.545, -10.372], [1.54, 4.624, -10.372], [4.618, 4.624, -10.372], [4.617, 6.162, -9.256], [1.538, 3.084, -9.256], [4.618, 3.084, -9.257], [1.538, 6.162, -9.256], [-0.0, 3.082, -8.173], [3.078, 3.082, -8.175], [3.078, 6.161, -8.174], [-0.0, 0.004, -8.173], [0.0, 1.542, -7.081], [3.078, 4.621, -7.083], [0.001, 4.621, -7.082], [3.079, 1.543, -7.083], [1.54, 4.62, -5.991], [4.618, 1.542, -5.991], [1.54, 1.542, -5.992], [4.618, 4.62, -5.993], [1.539, 0.002, -4.899], [1.539, 3.081, -4.9], [4.618, 0.002, -4.9], [4.618, 3.082, -4.9], [3.079, 3.079, -3.81], [3.079, 0.0, -3.81], [6.157, 3.079, -3.81], [6.157, 0.0, -3.81], [3.079, 4.618, -2.721], [3.079, 1.539, -2.721], [6.157, 4.618, -2.721], [6.157, 1.539, -2.721], [4.618, 1.539, -1.633], [4.618, 4.618, -1.633], [1.539, 1.539, -1.633], [1.539, 4.618, -1.633], [4.618, 3.079, -0.544], [4.618, 0.0, -0.544], [1.539, 3.079, -0.544], [1.539, 0.0, -0.544], [0.0, 0.0, 0.544], [0.0, 3.079, 0.544], [3.079, 0.0, 0.544], [3.079, 3.079, 0.544], [0.0, 1.539, 1.633], [0.0, 4.618, 1.633], [3.079, 1.539, 1.633], [3.079, 4.618, 1.633], [1.539, 4.618, 2.721], [1.539, 1.539, 2.721], [4.618, 4.618, 2.721], [4.618, 1.539, 2.721], [1.539, 0.0, 3.81], [1.539, 3.079, 3.81], [4.618, 0.0, 3.81], [4.618, 3.079, 3.81], [3.079, 3.077, 4.903], [3.079, -0.002, 4.903], [6.157, 3.077, 4.903], [6.157, -0.002, 4.903], [6.156, 1.537, 5.993], [3.078, 1.537, 5.993], [6.156, 4.616, 5.994], [3.078, 4.616, 5.993], [1.539, 4.614, 7.086], [1.539, 1.536, 7.086], [4.617, 1.535, 7.085], [4.617, 4.615, 7.086], [1.539, 6.154, 8.168], [4.618, 3.075, 8.168], [1.539, 3.075, 8.169], [4.618, -0.004, 8.169], [0.001, -0.004, 9.284], [0.001, 3.074, 9.284], [3.079, -0.004, 9.284], [3.08, 3.074, 9.284], [0.0, 4.61, 11.105], [3.079, 1.532, 11.105], [0.0, 1.532, 11.105], [3.079, 4.61, 11.105], [4.617, 3.072, 12.488], [4.617, 6.15, 12.488], [1.539, 6.15, 12.488], [1.539, 3.072, 12.488], [6.153, 4.612, 14.024], [3.075, 4.612, 14.024], [3.074, 1.534, 14.024], [6.153, 1.534, 14.024], [1.536, 3.073, 15.464], [1.536, 6.152, 15.464], [4.615, 3.073, 15.464], [4.615, 6.152, 15.464], [6.153, 1.535, 16.937], [6.153, 4.613, 16.937], [3.074, 1.534, 16.937], [3.074, 4.613, 16.937], [1.536, 3.074, 18.411], [1.536, 6.152, 18.411], [4.614, 3.074, 18.411], [4.614, 6.152, 18.411]]}, "structure_relaxed_in_r2scan": {"lattice_angstrom": [[6.157, 0.0, 0.0], [0.0, 6.157, 0.0], [-0.002, 3.068, 34.981]], "species": ["Rh", "Rh", "Rh", "Rh", "Ga", "Ga", "Ga", "Ga", "Rh", "Rh", "Rh", "Rh", "Si", "Si", "Si", "Si", "C", "C", "C", "C", "Si", "Si", "Si", "Si", "C", "C", "C", "C", "Si", "Si", "Si", "Si", "C", "C", "C", "C", "Si", "Si", "Si", "Si", "C", "C", "C", "C", "Si", "Si", "Si", "Si", "C", "C", "C", "C", "Si", "Si", "Si", "Si", "C", "C", "C", "C", "Si", "Si", "Si", "Si", "C", "C", "C", "C", "Si", "Si", "Si", "Si", "C", "C", "C", "C", "Si", "Si", "Si", "Si", "C", "C", "C", "C", "Si", "Si", "Si", "Si", "Rh", "Rh", "Rh", "Rh", "Ga", "Ga", "Ga", "Ga", "Rh", "Rh", "Rh", "Rh", "Ga", "Ga", "Ga", "Ga", "Rh", "Rh", "Rh", "Rh", "Ga", "Ga", "Ga", "Ga"], "cartesian_positions_angstrom": [[-0.001, 1.546, -15.124], [3.078, 1.546, -15.124], [-0.001, 4.624, -15.124], [3.078, 4.624, -15.124], [4.618, 3.083, -13.539], [1.539, 6.162, -13.539], [4.618, 6.162, -13.539], [1.539, 3.083, -13.539], [0.0, 1.544, -12.216], [3.079, 1.544, -12.216], [0.0, 4.622, -12.216], [3.079, 4.622, -12.216], [4.618, 1.541, -10.377], [1.539, 1.541, -10.376], [1.539, 4.62, -10.376], [4.618, 4.62, -10.376], [4.618, 6.159, -9.27], [1.539, 3.081, -9.27], [4.618, 3.08, -9.27], [1.539, 6.159, -9.27], [0.0, 3.08, -8.176], [3.078, 3.08, -8.176], [3.079, 6.158, -8.175], [-0.0, 0.001, -8.175], [-0.001, 1.54, -7.087], [3.078, 4.618, -7.086], [-0.0, 4.618, -7.086], [3.078, 1.54, -7.087], [1.539, 4.619, -5.993], [4.618, 1.54, -5.993], [1.539, 1.54, -5.994], [4.618, 4.619, -5.994], [1.539, 0.001, -4.902], [1.539, 3.079, -4.903], [4.618, 0.0, -4.902], [4.618, 3.079, -4.903], [3.079, 3.079, -3.81], [3.079, 0.0, -3.81], [6.157, 3.079, -3.81], [6.157, 0.0, -3.81], [3.079, 4.618, -2.721], [3.079, 1.539, -2.721], [6.157, 4.618, -2.721], [6.157, 1.539, -2.721], [4.618, 1.539, -1.633], [4.618, 4.618, -1.633], [1.539, 1.539, -1.633], [1.539, 4.618, -1.633], [4.618, 3.079, -0.544], [4.618, 0.0, -0.544], [1.539, 3.079, -0.544], [1.539, 0.0, -0.544], [0.0, 0.0, 0.544], [0.0, 3.079, 0.544], [3.079, 0.0, 0.544], [3.079, 3.079, 0.544], [0.0, 1.539, 1.633], [0.0, 4.618, 1.633], [3.079, 1.539, 1.633], [3.079, 4.618, 1.633], [1.539, 4.618, 2.721], [1.539, 1.539, 2.721], [4.618, 4.618, 2.721], [4.618, 1.539, 2.721], [1.539, 0.0, 3.81], [1.539, 3.079, 3.81], [4.618, 0.0, 3.81], [4.618, 3.079, 3.81], [3.078, 3.078, 4.901], [3.078, -0.0, 4.901], [6.157, 3.078, 4.901], [6.157, -0.0, 4.901], [6.157, 1.539, 5.994], [3.078, 1.539, 5.994], [6.157, 4.617, 5.994], [3.078, 4.617, 5.994], [1.539, 4.617, 7.083], [1.539, 1.538, 7.082], [4.618, 1.538, 7.082], [4.618, 4.617, 7.082], [1.539, 6.156, 8.177], [4.618, 3.077, 8.177], [1.539, 3.077, 8.177], [4.618, -0.001, 8.177], [-0.0, -0.002, 9.283], [-0.0, 3.077, 9.283], [3.078, -0.002, 9.283], [3.078, 3.077, 9.283], [-0.001, 4.615, 11.123], [3.078, 1.537, 11.123], [-0.001, 1.537, 11.123], [3.078, 4.615, 11.123], [4.616, 3.076, 12.446], [4.616, 6.154, 12.446], [1.538, 6.154, 12.446], [1.538, 3.076, 12.446], [6.155, 4.614, 14.03], [3.076, 4.614, 14.03], [3.076, 1.536, 14.03], [6.155, 1.536, 14.03], [1.537, 3.075, 15.449], [1.537, 6.153, 15.449], [4.615, 3.075, 15.449], [4.615, 6.153, 15.449], [6.154, 1.535, 16.943], [6.154, 4.614, 16.943], [3.076, 1.535, 16.943], [3.076, 4.614, 16.943], [1.536, 3.074, 18.437], [1.536, 6.153, 18.437], [4.615, 3.074, 18.437], [4.615, 6.153, 18.437]]}}], "notes_on_the_results": {"notes": ["the search could add or remove atoms at the chemical potentials given, as if from a reservoir, and the interface energy includes what that gained; had the two crystals been their only source, with pure elements left over, the same cells would give 1.32 J/m², or less if those elements reacted in turn"]}, "run_times": ["structure search with the learned potential PET-MAD, 2 runs (112 to 150 atoms): 534 to 724 s each on 16 vCPUs (AMD EPYC).", "r²SCAN relaxation in our DFT code (112 atoms): 45 s on 16 vCPUs (AMD EPYC).", "r²SCAN single point in our DFT code (112 atoms): 186 s on 16 vCPUs (AMD EPYC)."]}